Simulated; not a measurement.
{"formula": "Hf3Fe2In", "space_group": "P4/mmm", "property": "relaxed structure and formation energy", "method": {"name": "r²SCAN", "program": "dft", "known_error": "On magnetic metals in our tests, it missed measured formation enthalpies by 0.08 eV per atom and volumes by 2% on average. Its competing phases and elements may have used any of our builds. Put on one zero, their energies agreed within 0.13 meV per atom in nine of ten, but about one magnetic run in fifty ended in another state."}, "notes": ["A learned potential took the relaxation's first steps, and DFT finished it. No distortion of lower symmetry was looked for, except any that an order of spins or orbitals brings, so the crystal may be unstable against one.", "The values with spin–orbit coupling rest on a further run, with no atom moved and the spins started along c. All the others leave it out.", "The hull is built from a list of measured and predicted phases of these elements, in the same method. Most of those were relaxed by a learned potential and then loosely by DFT, which in a few left the potential's cell as it was.", "In our tests the cohesive energies of 22 transition metals missed by 0.4 eV per atom on average, and a compound carries its elements' errors in proportion.", "The states at the Fermi level are averaged over about 0.1 eV.", "A label such as Hf1 counts that element's sites, in the structure's order.", "Our list of phases has no other structure of this formula, so none was compared.", "r²SCAN puts the magnetic metals Cr, Fe and Co too low in energy beside many of their compounds, so one that has been made can seem unstable, most of all where that element is among its competing phases. In our tests, the formation energies of CoSb, Co₂P, Zr₂Co, HfCo₂, FeGe, FeSi and Cr₃Si lay about 0.1 to 0.2 eV per atom above measured ones, but those of Pt's alloys with Cr or Fe (CrPt₃, FePt, FePt₃ and Fe₃Pt) lay about as far below.", "r²SCAN can give a metal moments that are too large, or that the real one lacks, and can choose the wrong order."], "structure": {"cell": {"a": 3.232, "c": 10.276}, "sites": [["Hf", "1a", 0, 0, 0], ["Hf", "2g", 0, 0, 0.2981], ["Fe", "2h", 0.5, 0.5, 0.1599], ["In", "1d", 0.5, 0.5, 0.5]], "relaxed_in": "r²SCAN", "before_relaxation": {"source": "a calculated one from the Alexandria database", "space_group": "P4/mmm", "cell": {"a": 3.082, "c": 11.185}, "sites": [["Hf", "1a", 0, 0, 0], ["Hf", "2g", 0, 0, 0.2856], ["Fe", "2h", 0.5, 0.5, 0.1433], ["In", "1d", 0.5, 0.5, 0.5]]}}, "values": {"formation_energy_eV_per_atom": -0.168, "energy_above_hull_meV_per_atom": 70, "cohesive_energy_eV_per_atom": 5.3, "band_gap_eV": 0.0, "states_at_fermi_level_per_eV_per_atom": 0.57, "unenhanced_sommerfeld_coefficient_mJ_per_K2_per_mol_of_atoms": 1.34, "density_g_per_cm3": 11.79, "volume_Å3_per_atom": 17.89, "magnetic_order": "ferromagnetic", "kind_of_order_is_decided_in_this_method": true, "net_moment_μB_per_formula_unit": 1.56, "formation_energy_with_spin_orbit_eV_per_atom": -0.176, "band_gap_with_spin_orbit_eV": 0.0, "states_at_fermi_level_with_spin_orbit_per_eV_per_atom": 0.54, "dimensions_of_bonding": 3, "is_polar": false, "nearest_neighbours_Å": {"Hf–Fe": 2.69, "Hf–In": 3.09}, "neighbours": {"Hf1": "8 Fe at 2.81 Å and 6 Hf (2 at 3.06 and 4 at 3.23 Å)", "Hf2": "4 Fe at 2.69 Å, 5 Hf (1 at 3.06 and 4 at 3.23 Å) and 4 In at 3.09 Å", "Fe": "8 Hf (4 at 2.69 and 4 at 2.81 Å)", "In": "8 Hf at 3.09 Å and 4 In at 3.23 Å"}, "shortest_distances_of_other_pairs_Å": {"Fe–Fe": 3.23, "Fe–In": 3.49}, "lowest_mixture_of_other_formulas": [{"formula": "HfFe2", "space_group": "Fd-3m", "share_of_atoms": 0.5, "formation_energy_eV_per_atom": -0.256, "structure_is_from": "the Materials Project"}, {"formula": "Hf2In", "space_group": "I4/mmm", "share_of_atoms": 0.5, "formation_energy_eV_per_atom": -0.22, "structure_is_by_analogy": true}], "energy_above_that_mixture_meV_per_atom": 70}, "notes_on_the_results": {"notes": ["The formation energy is relative to hcp Hf, ferromagnetic bcc Fe and tetragonal In."]}, "run_times": {"relaxation_and_ground_state": ["The learned potential PET-OMat, first guess at the structure, which DFT may not use (6 atoms): 10 s on 4 vCPUs (Intel Xeon).", "r²SCAN single point, 23 runs: from 9 s (6 atoms, 392 k-points, light settings) to 42 s (12 atoms, 200 k-points, spin-polarised, light settings) on 4 vCPUs, summing to 9.1 min.", "r²SCAN single point, 7 runs (spin-polarised): from 13 s (12 atoms, 200 k-points, light settings) to 39 s (24 atoms, 128 k-points, light settings) on 16 vCPUs (AMD EPYC), summing to 2.4 min.", "r²SCAN relaxation, 3 runs (spin-polarised): from 13 s (6 atoms, 384 k-points, 4 steps) to 28 s (12 atoms, 192 k-points, 6 steps) on 16 vCPUs (AMD EPYC), summing to 59 s.", "r²SCAN single point, 5 runs (6 atoms, spin-polarised, light settings): from 31 s (384 k-points) to 51 s (400 k-points) on 4 vCPUs (AMD EPYC), summing to 3.5 min.", "r²SCAN single point with band energies (6 atoms, 968 k-points, bands at 207 k-points, spin-polarised): 16 s on 16 vCPUs (AMD EPYC).", "r²SCAN single point with density of states (6 atoms, 243 k-points, 1,944-point k-mesh for the density of states, spin-polarised): 14 s on 16 vCPUs (AMD EPYC).", "r²SCAN+SOC single point with density of states (6 atoms, 243 k-points, 1,944-point k-mesh for the density of states): 30 s on 16 vCPUs (AMD EPYC).", "Together these used 2.0 vCPU-hours."]}}